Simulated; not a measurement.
{"formula": "Na2NpSnS4", "space_group": "P2/m", "property": "effective masses", "method": {"name": "r²SCAN without spin–orbit coupling or phonons, as the bare bands' conductivity masses, averaged over each edge's carriers at 300 K", "program": "The DFT code and BoltzTraP2 26.3.1", "known_error": "We have no test on magnets or on bands as narrow as its electrons', whose masses depend strongly on the functional, and whose real carriers often hop as small polarons."}, "notes": ["A carrier's mass is the harmonic mean over directions.", "The distance to the next band is the least at one k-point, among the states within 0.1 eV of the edge.", "The moments are held in their order, which a real crystal may have lost at 300 K. Another order, even of nearly the same energy, can halve or double a heavy mass.", "Values are capped at 50 mₑ. A heavier mass is only rough, and the interpolation's noise can make it far too light.", "In reality an actinide's 5f bands are much changed by spin–orbit coupling and by correlation, which are left out, so the figures for any edge that is made of them are only a rough guide.", "The remaining notes are on the crystal's structure and ground state.", "A partly filled 5f shell has several states in r²SCAN, and a calculation can end in one that is up to 0.1 eV per atom above the lowest, with another gap and another ranking of the magnetic orders.", "The ground state's moments on neptunium are the spins alone, without the orbital moments that spin–orbit coupling brings. The real moments on neptunium, and their order, may be quite different, or they may vanish.", "r²SCAN puts the filled 5f levels of neptunium too high and the empty ones too low, so the real gap may be much wider than r²SCAN's.", "r²SCAN can choose the wrong magnetic order, or give one to a crystal that really has none."], "caution": "Some of these results are doubtful; see the notes after them.", "structure": {"cell": {"a": 6.904, "b": 4.053, "c": 7.175, "beta": 109.34}, "sites": [["Na", "1a", 0, 0, 0], ["Na", "1f", 0, 0.5, 0.5], ["Np", "1e", 0.5, 0.5, 0], ["Sn", "1g", 0.5, 0, 0.5], ["S", "2m", 0.272, 0, 0.7682], ["S", "2n", 0.2717, 0.5, 0.2354]], "relaxed_in": "r²SCAN", "starting_structure": "a calculated one from the Alexandria database"}, "values": {"electron_mass_mₑ": 6.6, "electron_masses_by_direction_mₑ": {"along b": 2.8, "at 8° from c": 11, "at 8° from the normal to the bc plane": "over 50"}, "electron_density_of_states_mass_mₑ": 12, "effective_density_of_conduction_states_at_300_K_per_cm3": 1e+21, "distance_to_the_next_conduction_band_of_its_spin_eV": 0.02, "hole_mass_mₑ": 0.88, "hole_masses_by_direction_mₑ": {"at 8° from the normal to the ab plane": 0.37, "along b": 1.8, "at 8° from a": 5.5}, "hole_density_of_states_mass_mₑ": 1.9, "effective_density_of_valence_states_at_300_K_per_cm3": 6.7e+19, "distance_to_the_next_valence_band_of_its_spin_eV": 0.28}, "ground_state": {"method": "r²SCAN", "program": "dft", "energy_above_hull_meV_per_atom": 37, "magnetic_order": "antiferromagnetic"}, "notes_on_the_results": {"notes": ["Electrons: 2.79 mₑ along b, 11.3 at 8° from c and 120 at 8° from the normal to the bc plane, with a harmonic mean of 6.59. Their density-of-states mass, with all bands and valleys, is 12.0 mₑ. At the edge's own wavevector, the next band of its spin lies 0.22 eV higher. Among the states within 0.1 eV of the edge, that vertical distance falls to about 0.02 eV.", "The gap of these bands, 0.44 eV, is well under HSE06's, 1.15, so their edges may be other states than the real ones, or have other shapes.", "The magnetic cell is twice as large as the crystal's primitive cell. That folds the bands, so the next band can be the same one, brought from another wavevector."]}, "run_times": {"this_property": ["r²SCAN single point with band energies, 7 runs (16 atoms, 112 k-points, spin-polarised): from 31 s (bands at 44 k-points) to 3.1 min (bands at 291 k-points) on 16 vCPUs, summing to 11 min.", "BoltzTraP2, band interpolation and Boltzmann transport (16 atoms, 10 bands, 811 irreducible k-points): 24 s on 4 vCPUs (AMD EPYC).", "Together these used 3.0 vCPU-hours."]}}